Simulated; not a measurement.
{"material": "amorphous SiO₂/largely crystalline HfO₂ with an oxide layer of Tm", "family": "dipole layers between amorphous silica and largely crystalline hafnia", "design": {"dopant": "Tm", "codopant": null, "share": 50}, "added_cations_1e14_per_cm2": {"Tm": 7.26}, "method": "Learned potentials made this structure. NEP89 quenched the two films, and PET-MAD relaxed them, and then, with every mass set to 25 u, melted the middle of the stack at 5000 K, held it at 3200 K for 4.5 ps, cooled it to 1400 K in 9 ps and then to 100 K, and relaxed it. r²SCAN in our DFT code at 500 eV (PAW, Γ point, dipole correction) then relaxed it for up to 12 steps, towards 0.12 eV/Å. Atoms tagged 0 stayed where the potentials put them, and those tagged 2 moved as one body. The undoped stacks' and crystalline oxides' values were calculated beforehand in our DFT code, with the same PAW files. A threshold shift is the vacuum step of a blank, which is the same stack with a layer of HfO₂, less this stack's. The learned potential is poor for open 4f shells, so it melted Lu in place of Tm, and only the DFT relaxation tells the two apart. There Tm is trivalent, with its 4f electrons held in the core, so their levels are left out of the gap.", "check_against_measurements": "This method missed its check: for six elements, differences between mean shifts were 0.32 V off, where 0.25 was allowed and predicting no change gives 0.44. That supports a large change's direction, and not its size. The other quantities are unchecked. No measured shift was compared for Tm.", "limits": "There is no silicon channel, gate metal or fixed charge, and the layer was put at the interface by hand. The potentials have no explicit long-range electrostatics. PET-MAD's energies favour large dipoles more than r²SCAN's do, so it probably exaggerates differences between layers. The slab's free faces can set its gap. The melt's height is fixed by an assumed volume for each oxide, which the added thickness mostly repeats.", "note": "This is one small glass. Its step scatters from glass to glass by 0.6 to 1.2 V, depending on the layer, so only the mean of many is a prediction. A state's shares are as our DFT code divides it among the atoms, and another division would give other shares.", "caution": "Some of these results are doubtful; see the notes after them.", "zero_of_the_shifts": "The blank only adds HfO₂ to HfO₂, which should shift nothing, yet its vacuum step lies 0.26 ± 0.05 V from that of the stack with no layer, for an unknown cause. So the zero of these shifts is unsure by about that much, and those from the blank were mostly more negative than the measured ones.", "threshold_shift_of_all_cells_V": {"mean": -0.266, "standard_error": 0.083, "cells": 126, "mean_from_the_stack_with_no_layer": -0.01}, "r2SCAN": {"vacuum_step_hafnia_less_silica_eV": -0.546, "slab_gap_eV": 3.784, "highest_filled_state_shares": {"O": 0.96, "Si": 0.0, "Hf": 0.04, "Tm": 0.0}, "lowest_empty_state_shares": {"O": 0.53, "Si": 0.02, "Hf": 0.38, "Tm": 0.06}, "threshold_shift_V": -1.098, "largest_force_left_eV_per_angstrom": 0.038, "dopants": {"Tm": {"effective_coordination_number": 5.36, "oxygen_bond_angstrom": 2.231, "share_of_its_oxygens_on_Si": 0.39, "share_of_its_oxygens_on_Hf": 0.64}}, "Si_O_Si_bridges": 43, "oxygens_on_one_Si": 11, "O_O_bonds": 0}, "structure_from_the_learned_potentials": {"cell_angstrom": [10.5, 10.5, 29.0], "elements": "O Si Si O O Si Si O O Si O O Si O O O O O Si O O O O O O O O O Si O O Si O O O Si Si O O O Si O O O Si O O Si O O Si Si Si O Si O O O O Si O O Si Si Si O Si Si O O O O O O Hf O Hf Hf O O O O Hf Hf O Hf O O O O O O Hf Hf O O Hf Hf O O Hf O O Hf Hf O O O O Hf Hf O O Hf O O Hf O O O O O Hf O O Hf O Hf O Hf O O O O Hf O O O Hf O O O O Hf O Tm O O O O O O Tm Tm Tm O O Tm Tm O O Tm Tm O", "tags": "01110100000101101000111101010101000000001111011110100011100101011101100111221122212122111222121122112212222111121121112212121211122222121122112111111111111111111111", "positions_angstrom": [[0.079, 10.281, 7.656], [8.514, 3.64, 11.434], [6.86, 5.723, 10.865], [1.039, 3.722, 9.82], [1.404, 2.57, 7.453], [6.639, 3.297, 9.146], [5.028, 10.358, 7.021], [2.867, 2.865, 5.342], [10.083, 4.404, 7.676], [9.795, 4.608, 6.065], [2.537, 8.238, 8.425], [7.903, 2.867, 10.115], [1.362, 2.436, 5.831], [1.109, 6.179, 9.895], [4.645, 8.189, 10.005], [9.0, 10.304, 5.497], [7.815, 6.981, 10.558], [5.268, 10.115, 8.6], [1.043, 3.939, 8.252], [8.203, 4.44, 5.713], [8.894, 9.09, 9.318], [1.318, 4.044, 12.133], [0.835, 1.346, 13.13], [1.093, 8.528, 10.526], [4.459, 1.349, 6.717], [8.871, 8.883, 12.103], [0.972, 0.906, 5.441], [5.471, 6.311, 11.555], [0.024, 10.211, 6.019], [4.041, 4.704, 13.615], [4.045, 9.175, 6.488], [4.554, 1.846, 11.125], [6.815, 3.069, 7.497], [0.403, 8.743, 5.498], [2.076, 5.134, 7.858], [9.358, 0.05, 8.709], [3.682, 5.298, 8.079], [0.218, 3.483, 5.304], [10.279, 6.094, 5.615], [7.656, 1.917, 5.378], [4.74, 3.247, 13.925], [7.175, 9.892, 15.743], [9.581, 4.761, 10.984], [2.951, 1.788, 11.302], [0.621, 7.326, 6.238], [3.854, 5.594, 9.674], [7.32, 4.624, 11.978], [5.367, 9.624, 10.107], [6.813, 9.416, 10.729], [2.228, 7.192, 6.027], [1.524, 7.843, 11.975], [4.264, 2.882, 6.188], [7.805, 0.562, 6.242], [8.265, 0.832, 7.788], [10.039, 2.031, 13.866], [5.333, 2.512, 9.83], [6.517, 4.919, 9.477], [6.435, 10.212, 6.238], [4.238, 3.925, 7.446], [4.194, 6.815, 10.651], [4.31, 6.599, 7.326], [3.121, 7.202, 11.811], [3.308, 7.849, 7.036], [0.668, 5.126, 11.091], [1.166, 7.621, 9.13], [9.998, 0.92, 9.894], [7.058, 3.302, 5.926], [8.185, 8.573, 10.679], [8.256, 4.599, 17.396], [5.545, 3.432, 5.309], [0.199, 7.421, 7.822], [9.199, 2.604, 12.486], [0.296, 9.798, 17.319], [4.324, 3.69, 20.062], [4.199, 3.721, 22.17], [0.317, 3.724, 23.645], [8.148, 9.17, 13.947], [0.094, 7.901, 18.428], [5.614, 5.476, 21.687], [3.084, 5.471, 21.882], [2.759, 0.22, 23.693], [4.275, 9.259, 14.467], [6.862, 1.97, 23.271], [3.142, 6.301, 16.578], [8.336, 5.471, 21.882], [6.863, 8.969, 23.271], [6.882, 0.454, 19.554], [1.643, 8.826, 19.31], [6.635, 7.958, 14.047], [8.008, 7.219, 23.694], [5.568, 3.724, 23.642], [5.612, 1.974, 21.685], [5.098, 5.572, 19.598], [1.614, 8.968, 23.272], [5.732, 8.898, 18.209], [9.143, 0.887, 14.621], [1.613, 5.47, 23.273], [4.2, 7.221, 22.172], [1.223, 2.294, 17.716], [9.581, 0.342, 20.009], [1.613, 1.97, 23.27], [0.317, 0.224, 23.644], [9.66, 8.798, 15.127], [9.45, 3.721, 22.17], [9.449, 7.222, 22.171], [0.317, 7.225, 23.647], [0.362, 1.974, 21.687], [4.606, 5.207, 17.706], [8.569, 8.874, 17.989], [5.44, 8.702, 15.975], [8.64, 5.412, 19.227], [3.086, 8.97, 21.882], [9.199, 7.362, 19.968], [9.0, 10.394, 16.559], [8.009, 0.219, 23.693], [9.262, 3.648, 20.0], [7.279, 8.821, 19.471], [2.929, 0.299, 17.979], [2.758, 7.218, 23.695], [3.085, 1.972, 21.881], [10.365, 5.786, 18.315], [8.335, 8.971, 21.882], [2.838, 1.758, 16.647], [2.759, 3.72, 23.696], [8.96, 1.634, 17.572], [9.449, 0.222, 22.169], [4.218, 0.188, 20.079], [5.155, 1.91, 19.465], [0.002, 3.286, 14.822], [4.198, 0.221, 22.17], [5.567, 0.225, 23.643], [0.364, 5.475, 21.688], [8.335, 1.972, 21.881], [5.566, 7.224, 23.646], [3.657, 9.062, 18.946], [0.364, 8.974, 21.686], [5.064, 6.745, 15.724], [2.101, 0.315, 15.414], [6.864, 5.47, 23.272], [5.614, 8.974, 21.688], [4.081, 7.216, 19.938], [4.687, 2.251, 17.497], [8.009, 3.72, 23.695], [8.36, 1.864, 19.47], [2.604, 6.735, 14.664], [0.858, 1.988, 11.068], [5.951, 3.404, 14.948], [4.763, 0.202, 11.145], [1.3, 7.256, 16.937], [6.849, 6.531, 19.322], [0.736, 6.444, 12.329], [3.499, 2.331, 14.575], [2.866, 0.403, 13.48], [1.009, 0.496, 19.011], [4.629, 6.924, 13.67], [2.048, 4.551, 16.247], [5.156, 2.445, 12.526], [1.884, 4.713, 14.056], [6.222, 3.884, 16.947], [1.662, 8.974, 13.115], [6.733, 3.143, 19.05], [0.005, 3.931, 16.982], [1.391, 8.774, 15.414], [3.575, 8.351, 17.026]]}, "structure_after_r2SCAN": {"cell_angstrom": [10.5, 10.5, 29.0], "elements": "O Si Si O O Si Si O O Si O O Si O O O O O Si O O O O O O O O O Si O O Si O O O Si Si O O O Si O O O Si O O Si O O Si Si Si O Si O O O O Si O O Si Si Si O Si Si O O O O O O Hf O Hf Hf O O O O Hf Hf O Hf O O O O O O Hf Hf O O Hf Hf O O Hf O O Hf Hf O O O O Hf Hf O O Hf O O Hf O O O O O Hf O O Hf O Hf O Hf O O O O Hf O O O Hf O O O O Hf O Tm O O O O O O Tm Tm Tm O O Tm Tm O O Tm Tm O", "tags": "01110100000101101000111101010101000000001111011110100011100101011101100111221122212122111222121122112212222111121121112212121211122222121122112111111111111111111111", "positions_angstrom": [[0.079, 10.281, 7.656], [8.488, 3.606, 11.39], [6.85, 5.696, 10.817], [1.051, 3.72, 9.806], [1.404, 2.57, 7.453], [6.608, 3.266, 9.123], [5.028, 10.358, 7.021], [2.867, 2.865, 5.342], [10.083, 4.404, 7.676], [9.795, 4.608, 6.065], [2.537, 8.238, 8.425], [7.851, 2.826, 10.095], [1.362, 2.436, 5.831], [1.097, 6.158, 9.873], [4.647, 8.164, 9.971], [9.0, 10.304, 5.497], [7.786, 6.947, 10.448], [5.268, 10.115, 8.6], [1.043, 3.939, 8.252], [8.203, 4.44, 5.713], [8.873, 9.075, 9.256], [1.235, 3.972, 12.093], [0.821, 1.287, 13.058], [1.063, 8.501, 10.505], [4.459, 1.349, 6.717], [8.905, 8.78, 12.019], [0.972, 0.906, 5.441], [5.469, 6.297, 11.511], [0.024, 10.211, 6.019], [3.96, 4.666, 13.472], [4.045, 9.175, 6.488], [4.519, 1.8, 11.002], [6.815, 3.069, 7.497], [0.403, 8.743, 5.498], [2.076, 5.134, 7.858], [9.358, 0.05, 8.709], [3.682, 5.298, 8.079], [0.218, 3.483, 5.304], [10.279, 6.094, 5.615], [7.656, 1.917, 5.378], [4.685, 3.223, 13.756], [7.137, 9.851, 15.591], [9.551, 4.72, 10.905], [2.924, 1.734, 11.135], [0.621, 7.326, 6.238], [3.839, 5.569, 9.669], [7.321, 4.618, 11.938], [5.372, 9.592, 10.093], [6.816, 9.383, 10.719], [2.228, 7.192, 6.027], [1.493, 7.79, 11.94], [4.264, 2.882, 6.188], [7.805, 0.562, 6.242], [8.265, 0.832, 7.788], [10.008, 1.942, 13.774], [5.292, 2.441, 9.703], [6.468, 4.88, 9.45], [6.435, 10.212, 6.238], [4.238, 3.925, 7.446], [4.187, 6.799, 10.622], [4.31, 6.599, 7.326], [3.095, 7.182, 11.756], [3.308, 7.849, 7.036], [0.638, 5.08, 11.043], [1.166, 7.602, 9.121], [9.937, 0.914, 9.901], [7.058, 3.302, 5.926], [8.182, 8.526, 10.611], [8.208, 4.477, 17.21], [5.545, 3.432, 5.309], [0.199, 7.421, 7.822], [9.169, 2.556, 12.423], [0.269, 9.732, 17.171], [4.218, 3.49, 19.793], [4.103, 3.529, 21.897], [0.221, 3.532, 23.372], [8.145, 9.092, 13.852], [0.02, 7.816, 18.272], [5.519, 5.284, 21.414], [2.989, 5.279, 21.609], [2.663, 0.028, 23.42], [4.235, 9.163, 14.283], [6.767, 1.778, 22.998], [3.089, 6.204, 16.469], [8.24, 5.28, 21.609], [6.768, 8.778, 22.998], [6.803, 0.294, 19.285], [1.595, 8.747, 19.107], [6.616, 7.88, 13.98], [7.912, 7.028, 23.421], [5.472, 3.532, 23.369], [5.516, 1.782, 21.412], [5.01, 5.388, 19.35], [1.518, 8.777, 22.999], [5.668, 8.743, 17.991], [9.106, 0.772, 14.474], [1.518, 5.278, 23.0], [4.104, 7.03, 21.898], [1.18, 2.197, 17.596], [9.477, 0.153, 19.74], [1.518, 1.778, 22.997], [0.222, 0.032, 23.371], [9.634, 8.69, 15.017], [9.355, 3.529, 21.897], [9.354, 7.031, 21.898], [0.221, 7.034, 23.374], [0.267, 1.783, 21.414], [4.549, 5.023, 17.468], [8.514, 8.74, 17.772], [5.431, 8.639, 15.816], [8.556, 5.282, 19.029], [2.99, 8.778, 21.609], [9.069, 7.247, 19.747], [8.976, 10.307, 16.427], [7.913, 0.028, 23.42], [9.208, 3.486, 19.737], [7.228, 8.665, 19.259], [2.913, 0.266, 17.82], [2.662, 7.026, 23.422], [2.989, 1.781, 21.608], [10.281, 5.685, 18.158], [8.239, 8.78, 21.609], [2.786, 1.716, 16.488], [2.664, 3.528, 23.423], [8.923, 1.591, 17.359], [9.353, 0.03, 21.896], [4.16, 0.011, 19.85], [5.072, 1.731, 19.181], [-0.059, 3.182, 14.746], [4.103, 0.03, 21.896], [5.471, 0.033, 23.37], [0.269, 5.284, 21.415], [8.24, 1.78, 21.608], [5.471, 7.032, 23.373], [3.588, 8.922, 18.722], [0.268, 8.782, 21.413], [5.018, 6.683, 15.633], [2.104, 0.265, 15.279], [6.768, 5.278, 22.999], [5.518, 8.782, 21.414], [3.958, 7.016, 19.635], [4.695, 2.13, 17.21], [7.914, 3.528, 23.422], [8.269, 1.72, 19.243], [2.564, 6.665, 14.578], [0.842, 1.965, 11.03], [5.946, 3.385, 14.705], [4.75, 0.16, 11.129], [1.258, 7.146, 16.842], [6.752, 6.371, 19.094], [0.721, 6.38, 12.294], [3.483, 2.281, 14.412], [2.889, 0.314, 13.365], [0.997, 0.444, 18.909], [4.605, 6.857, 13.589], [1.995, 4.456, 16.142], [5.117, 2.46, 12.355], [1.81, 4.678, 13.98], [6.205, 3.754, 16.723], [1.622, 8.92, 13.066], [6.652, 2.997, 18.852], [-0.087, 3.793, 16.898], [1.438, 8.708, 15.356], [3.459, 8.327, 16.78]]}, "notes_on_the_results": {"known_limit": "Where our DFT code holds a lanthanide's 4f shell in the core, it uses pslibrary's PAW files with an added f projector. That projector was set by agreement with VASP, so a repeat in VASP isn't wholly independent. "}, "run_times": ["melt and quench of 2 cells with the learned potential PET-MAD, 64 runs (164 atoms): 2,026 to 4,630 s each on 4 vCPUs (AMD EPYC, Intel Xeon).", "r²SCAN relaxation in our DFT code, 127 runs (164 atoms): 117 to 1,345 s each on 16 vCPUs (AMD EPYC, Intel Xeon).", "HSE06 single point in our DFT code, 4 runs (164 atoms): 503 to 930 s each on 16 vCPUs (AMD EPYC, Intel Xeon)."]}